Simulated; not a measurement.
{"formula": "KCO2N3", "space_group": "P2_1/c", "property": "spin–orbit splittings at the band edges", "method": {"name": "r²SCAN with spin–orbit coupling", "program": "dft", "known_error": "In our tests on 11 semiconductors with no atom heavier than tellurium, r²SCAN's split-off energies were typically 5% under the measured ones (in Carrier and Wei, arXiv:cond-mat/0403409), while its gaps are usually too narrow, and its spin splittings have had only one test against measurement (Sakano et al., arXiv:1205.3005)."}, "notes": ["The bands, and so the gap, were made self-consistent with spin–orbit coupling, with no atom moved.", "The crystal has an inversion, which with time reversal keeps every level twofold, so no band's spins are split.", "The remaining notes are on the crystal's structure and ground state.", "The gap in r²SCAN is typically 20 to 30% too narrow, by our tests."], "structure": {"cell": {"a": 6.862, "b": 7.439, "c": 8.533, "beta": 108.72}, "sites": [["K", "4e", 0.1488, 0.1026, 0.3563], ["C", "4e", 0.4353, 0.0607, 0.7923], ["O", "4e", 0.1099, 0.7212, 0.4745], ["O", "4e", 0.4226, 0.6969, 0.0013], ["N", "4e", 0.2586, 0.045, 0.7265], ["N", "4e", 0.2985, 0.7014, 0.5361], ["N", "4e", 0.3635, 0.5647, 0.6429]], "relaxed_in": "r²SCAN", "starting_structure": "a calculated one from the Materials Project"}, "values": {"r²SCAN_gap_without_the_coupling_eV": 3.72, "r²SCAN_gap_with_the_coupling_eV": 3.72, "valence_top_at": "Γ", "conduction_bottom_at": "Γ", "valence_spin_splitting_meV": 0, "valence_spin_splitting_coefficient_α_eV_Å": 0, "conduction_spin_splitting_meV": 0, "conduction_spin_splitting_coefficient_α_eV_Å": 0}, "ground_state": {"method": "r²SCAN", "program": "dft", "energy_above_hull_meV_per_atom": 666, "magnetic_order": "none"}, "notes_on_the_results": {"notes": ["Without the coupling, neither edge is a threefold level that lies clear of the other bands, so no split-off energy is given."]}, "run_times": {"this_property": ["r²SCAN+SOC single point with band energies (28 atoms, 24 k-points, with a search for the band edges over many further k-points): 16 s on 16 vCPUs (AMD EPYC)."]}}